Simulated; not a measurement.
{"formula": "Y6GeAs2Se3", "space_group": "C2/m", "property": "electric field gradients and quadrupole couplings", "method": {"name": "r²SCAN", "program": "dft", "known_error": "In our tests on 74 crystals, 83 quadrupole couplings of various elements lay typically 10% from the measured ones, and within 25% four times in five, though small ones can be far off."}, "notes": ["The gradients are for atoms at rest. Vzz is the tensor's principal value of largest size. A coupling is the size of eQVzz/h, for the isotope's tabulated quadrupole moment Q (Stone, IAEA, INDC(NDS)-0833, 2021). A site's number counts its element's sites in the structure's order."], "caution": "Some of these results are doubtful; see the notes after them.", "structure": {"cell": {"a": 17.946, "b": 4.106, "c": 8.235, "beta": 103.44}, "sites": [["Y", "4i", 0.162, 0, 0.0882], ["Y", "4i", 0.1691, 0, 0.5764], ["Y", "4i", 0.498, 0, 0.7599], ["Ge", "2a", 0, 0, 0], ["As", "4i", 0.3328, 0, 0.6656], ["Se", "2c", 0, 0, 0.5], ["Se", "4i", 0.3321, 0, 0.1674]], "relaxed_in": "r²SCAN", "starting_structure": "a calculated one from the Alexandria database"}, "values": {"sites": {"Y1": {"Vzz_1e21_V_per_m2": -2.1, "asymmetry": 0.2}, "Y2": {"Vzz_1e21_V_per_m2": 0.39, "asymmetry": 0.38}, "Y3": {"Vzz_1e21_V_per_m2": 2.2, "asymmetry": 0.43}, "Ge": {"Vzz_1e21_V_per_m2": 0.69, "asymmetry": 0.56, "isotope": "73Ge", "quadrupole_coupling_size_MHz": 3.29, "highest_NQR_line_MHz": 0.535}, "As": {"Vzz_1e21_V_per_m2": 1.29, "asymmetry": 0.23, "Vzz_axis": "at 55° to its shortest bond (to Y)", "isotope": "75As", "quadrupole_coupling_size_MHz": 9.7, "highest_NQR_line_MHz": 4.89}, "Se1": {"Vzz_1e21_V_per_m2": -1.72, "asymmetry": 0.04}, "Se2": {"Vzz_1e21_V_per_m2": -1.46, "asymmetry": 0.17}}}, "ground_state": {"method": "r²SCAN", "program": "dft", "energy_above_hull_meV_per_atom": 6, "magnetic_order": "none"}, "notes_on_the_results": {"notes": ["By Löwdin's projections, As's p orbital along the axis of Vzz holds 1.37 electrons, and the two across it 1.36 each on average. These counts move charge from anions to cations, so they compare only between sites with like neighbours, and to about 0.03 electron. In our tests an imbalance of under 0.2 electron followed the gradient poorly.", "At Y1, Y2, Y3, Ge, Se1 and Se2, a coarser mesh of k-points may change the gradient by up to a quarter, or by 0.04 × 10²¹ V/m² where it is small."]}, "run_times": {"this_property": ["r²SCAN single point with electric field gradients, 2 runs (12 atoms): 14 s (288 k-points) and 27 s (756 k-points) on 16 vCPUs (AMD EPYC).", "r²SCAN single point (12 atoms, 288 k-points): 20 s on 16 vCPUs (AMD EPYC).", "Together these used 16 vCPU-minutes."]}}